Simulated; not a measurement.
{"formula": "MgCd3Te4", "space_group": "I-42m", "property": "point defect", "of": {"defect": "Cd on Te's site"}, "method": {"name": "DD-RSH-CAM supercell at one k-point, with the atoms held where r²SCAN+rVV10 left them after a search in PBEsol, and corrected for its size", "program": "VASP 6.6.1, with our DFT code for the band gap and the permittivities, and pydefect 0.10.1 for the correction", "known_error": "This sort of defect wasn't checked systematically, but donors' levels deeper than 0.1 eV were 0.4 eV from measured ones on average, and anion vacancies' 0.2 eV."}, "notes": ["Charges from +2 to −4 were calculated, in a supercell of 48 atoms whose images lie 12.2 Å apart. There, at one mean-value k-point, away from Γ, VASP relaxed 20 defect structures with PBEsol, and then, with r²SCAN+rVV10, the best at each charge that the defect held. A relaxation stops, often at its first step in the second functional, once it is predicted to gain under 4 meV more in the first or 8 meV in the second, and that gain is counted. One that runs out of steps may have up to 50 meV left. The size correction (after Kumagai and Oba) uses a static permittivity of 9.5.", "Only the nearest neighbours are listed, so longer bonds may be left out.", "The remaining notes are on the crystal's structure and ground state.", "The gap in r²SCAN+rVV10 is typically 20 to 30% too narrow, by our tests.", "With spin–orbit coupling a gap in r²SCAN+rVV10 is usually too narrow, so it needn't be nearer the real one than the gap without."], "caution": "Some of these results are doubtful; see the notes after them.", "structure": {"cell": {"a": 6.497, "c": 12.993}, "sites": [["Mg", "2a", 0, 0, 0], ["Cd", "2b", 0, 0, 0.5], ["Cd", "4d", 0, 0.5, 0.25], ["Te", "8i", 0.2472, 0.2472, 0.1237]], "relaxed_in": "r²SCAN+rVV10", "starting_structure": "a calculated one from the Alexandria database"}, "values": {"host_band_gap_eV": 2.48, "stable_charges": [2, 0, -1, -2], "further_charges_may_be_stable": true, "transition_levels": [{"charges": "+2/0", "above_valence_band_eV": 1.47, "below_conduction_band_eV": 1.01}, {"charges": "0/-1", "above_valence_band_eV": 2.28, "below_conduction_band_eV": 0.2}, {"charges": "-1/-2", "above_valence_band_eV": 2.41, "below_conduction_band_eV": 0.07}]}, "ground_state": {"method": "r²SCAN+rVV10", "program": "our DFT code", "energy_above_hull_meV_per_atom": 2, "magnetic_order": "none"}, "notes_on_the_results": {"notes": ["VASP then ran DD-RSH-CAM on five of the defect's structures and on the perfect cell, with the atoms held. Those are the states that were stable in r²SCAN or might become so, and the hybrid hasn't tested any other charge. The valence-band top is the perfect cell's highest level, moved by r²SCAN's step from its k-point to the true top, and the gap of 2.5 eV is DD-RSH-CAM's by our DFT code. These values leave out spin–orbit coupling, which narrows the ground state's gap by 0.26 eV. DD-RSH-CAM's share of exact exchange falls from 100% at short range to 15% at long range, which is the inverse of the crystal's electronic permittivity, and is half way between at 0.4 Å.", "As the Fermi level rises through the gap, the defect's charge goes from +2 to 0, then −1, then −2. (+2/0) lies 1.47 eV above the valence-band top and 1.01 eV below the conduction-band bottom. It takes more than one electron at once, but there the charge +1 lies 0.02 eV higher, so near that a negative U isn't shown. (0/−1) lies 2.28 eV above the valence-band top and 0.20 eV below the conduction-band bottom. (−1/−2) lies 2.41 eV above the valence-band top and 0.07 eV below the conduction-band bottom.", "Counting from the valence-band top, the study from r²SCAN+rVV10's energies, in HSE06's gap of 2.0 eV, has (+2/0) at 1.04 eV; (0/−1) at 1.91 eV. That puts (+2/0) 0.97 eV and (0/−1) 0.10 eV below HSE06's conduction-band bottom.", "At a charge of −2, it has 1 Mg at 2.67 Å and 3 Cd at 2.79 to 2.85 Å, where Te had 1 Mg at 2.78 Å and 3 Cd at 2.82 Å, and lies 1.0 Å off the site, and one Cd atom has moved 1.4 Å towards the defect's site. At a charge of −1, with one unpaired electron and 75% of the atoms' spin on three Cd and two Te, it has 3 Cd at 2.71 to 2.76 Å and 1 Mg at 2.94 Å, where Te had 1 Mg at 2.78 Å and 3 Cd at 2.82 Å, and lies 0.5 Å off the site, and one Cd atom has moved 1.2 Å off its site. At a charge of 0, it has 3 Cd at 2.72 to 2.82 Å and 1 Mg at 2.96 Å, where Te had 1 Mg at 2.78 Å and 3 Cd at 2.82 Å, and lies 0.3 Å off the site, and 2 Cd atoms have moved 0.7 to 0.9 Å off their sites. At a charge of +2, it has 3 Cd at 3.07 Å, where Te had 1 Mg at 2.78 Å and 3 Cd at 2.82 Å (of which 1 Mg is now 4.47 Å away), and lies 1.1 Å off the site.", "That near the conduction-band bottom, and at so high a charge, (−1/−2) may not lie in the gap at all, given the error of the correction for the cell's size.", "The charge −1 is stable by only 0.07 eV, which is within this method's error, so it may not be stable at all."]}, "run_times": {"this_property": ["Our DFT code, r²SCAN DFPT permittivity and Born charges with their ground state (8 atoms, 75 k-points, 7×7×7 k-mesh for the density and further k-points of its own for the field's response): 45 s on 16 vCPUs (AMD EPYC).", "Our DFT code, RPA@r²SCAN dielectric matrix at one q-point with its ground state (8 atoms, 4 k-points, 1,144 empty bands, 150 eV screening cutoff): 30 s on 16 vCPUs (AMD EPYC).", "Our DFT code, DD-RSH-CAM single point (8 atoms, 32 k-points): 42 s on 16 vCPUs (AMD EPYC).", "Our DFT code, DD-RSH-CAM's screened stand-in single point with band energies (8 atoms, 32 k-points, bands at 1 k-point): 49 s on 16 vCPUs (AMD EPYC).", "Our DFT code, r²SCAN single point, 2 runs (8 atoms): 9 s (32 k-points) and 12 s (147 k-points) on 4 vCPUs (AMD EPYC).", "Our DFT code, r²SCAN single point with band energies, 3 runs (8 atoms): from 8 s (32 k-points, bands at 10 k-points) to 14 s (32 k-points, bands at 39 k-points) on 4 vCPUs (AMD EPYC), summing to 33 s.", "Our DFT code, HSE06 single point with band energies (8 atoms, 32 k-points, bands at 1 k-point): 45 s on 16 vCPUs (AMD EPYC).", "Our DFT code, r²SCAN DFPT Γ-point phonons, permittivity and Born charges with their ground state (8 atoms, 75 k-points, 7×7×7 k-mesh for the density and further k-points of its own for the field's response): 57 s on 16 vCPUs (AMD EPYC).", "pydefect, finite-size charge corrections, 31 runs: 2 to 4 s each on 4 vCPUs, summing to 77 s.", "Its runs, timed or not, include those on the perfect crystal, and the semilocal search for the defect's structures."]}}